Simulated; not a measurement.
{"formula": "Cd4TeSe3", "space_group": "Pmm2", "property": "Pockels effect", "method": {"name": "r²SCAN perturbation theory for χ⁽²⁾, the Raman tensors and the Born charges, and r²SCAN+rVV10 finite displacements for the vibrations at Γ, in a clamped cell at 0 K and at low optical frequency", "program": "The DFT code, with our own scripts for combining those by Veithen, Gonze and Ghosez's formula", "known_error": "In our tests on three crystals whose gaps in r²SCAN are under 1.5 eV, CdSe's r was 0.9 times the measured one, GaAs's 1.4 times, and CuCl's had the wrong sign."}, "notes": ["r is in Voigt's notation, with x, y and z along a, b and c. Symmetry gives the entries that aren't listed, and all change sign in the inverted crystal.", "Each largest value is over all polarisations of the light and directions of the field. The field's sense, which isn't given, is the one that makes r positive, and its parts' signs follow that.", "A field E changes the refractive index n by −n³rE/2.", "A direction in square brackets is a lattice vector's.", "The values leave out spin–orbit coupling.", "The remaining notes are on the crystal's structure and ground state.", "Without spin–orbit coupling, a narrow gap in r²SCAN+rVV10 of a compound of Sb, Te, Hg or Tl can be too wide as well as too narrow.", "With spin–orbit coupling a gap in r²SCAN+rVV10 is usually too narrow, so it needn't be nearer the real one than the gap without."], "values": {"largest_r_pm_per_V": 4.95, "largest_n3r_pm_per_V": 88.5, "largest_n3r_over_the_permittivity_along_the_field_pm_per_V": 8.69, "of_the_largest_r": {"light_polarised": "along [011]", "field": "along [011]", "electrons_part_pm_per_V": 4.14, "ions_part_pm_per_V": 0.8, "clamped_permittivity_along_the_field": 10.2, "vibrations_that_give_most": [{"frequency_cm-1": 165, "part_pm_per_V": 0.19, "kinetic_energy": "75% on Se and 24% on Cd"}, {"frequency_cm-1": 168, "part_pm_per_V": 0.18, "kinetic_energy": "68% on Se and 29% on Cd"}, {"frequency_cm-1": 152, "part_pm_per_V": 0.18, "kinetic_energy": "48% on Te and 48% on Cd"}]}, "r_pm_per_V": {"r42": 4.33, "r51": -4.22, "r23": 4.18, "r13": -4.13, "r33": 0.04}, "electrons_parts_pm_per_V": {"r42": 3.58, "r51": -3.55, "r23": 3.58, "r13": -3.52, "r33": 0.04}, "ions_parts_pm_per_V": {"r42": 0.74, "r51": -0.67, "r23": 0.6, "r13": -0.61, "r33": 0.01}, "refractive_indices_for_light_polarised": {"along a": 2.623, "along b": 2.616, "along c": 2.614}}, "structure": {"cell": {"a": 4.391, "b": 8.786, "c": 6.187}, "sites": [["Cd", "1a", 0, 0, 0], ["Cd", "1b", 0, 0.5, 0.038], ["Cd", "2h", 0.5, 0.2616, 0.5377], ["Te", "1c", 0.5, 0, 0.2792], ["Se", "1d", 0.5, 0.5, 0.278], ["Se", "2g", 0, 0.2585, 0.7789]], "relaxed_in": "r²SCAN+rVV10", "starting_structure": "a calculated one from the Materials Project"}, "ground_state": {"method": "r²SCAN+rVV10", "program": "dft", "energy_above_hull_meV_per_atom": 8, "magnetic_order": "none"}, "notes_on_the_results": {"notes": ["The electrons' response keeps r²SCAN's own gap, which is about 0.9 eV on its k-mesh, though a mesh can miss the band edges. The cell is clamped, as above its acoustic resonances, so the part that a piezoelectric strain adds is left out.", "The product n³r is largest for about the same light and field as r.", "The ratio of n³r to the clamped permittivity along the field is largest for about the same light and field as r."]}, "run_times": {"this_property": ["r²SCAN DFPT Raman tensors and χ⁽²⁾ with their ground state (8 atoms, 72 k-points, 350-point k-mesh for the density and further k-points of its own for the field's response): 8.4 min on 16 vCPUs (AMD EPYC).", "r²SCAN+rVV10 finite-difference Γ-point phonons with their ground state (8 atoms, 96 k-points): 3.7 min on 4 vCPUs (Intel Xeon 6975P-C).", "r²SCAN DFPT permittivity and Born charges with their ground state (8 atoms, 96 k-points, 350-point k-mesh for the density and further k-points of its own for the field's response): 79 s on 16 vCPUs (AMD EPYC).", "Together these used 2.8 vCPU-hours."]}}